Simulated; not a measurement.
{"formula": "Rb2AlBr5", "space_group": "I4mm", "property": "Bader charges", "method": {"name": "r²SCAN+rVV10, with Bader's analysis of the density", "program": "our DFT code", "known_error": "In our tests on over 100 crystals, our DFT code's and VASP's mean charges of an element differed by 0.01 e in the median, and by about 0.3 e at most, in perchlorates, where our DFT code's match a calculation with all the electrons."}, "notes": ["A Bader charge is not an oxidation state: in a salt it's usually smaller, and in an alloy it also counts how the atoms share the space.", "Our own script averages the atoms' charges, and gives any maximum of the density on a bond between two like atoms of a non-metal or metalloid to those atoms.", "The remaining notes are on the crystal's structure and ground state.", "The gap of a halide in r²SCAN+rVV10 is typically 25 to 35% too narrow, by our tests."], "values": {"mean_charges_e": {"Rb": 0.87, "Al": 2.35, "Br": -0.82}, "mean_basin_volumes_Å3": {"Rb": 29.3, "Al": 5.4, "Br": 39.7}}, "structure": {"cell": {"a": 7.635, "c": 9.621}, "sites": [["Rb", "4b", 0, 0.5, 0], ["Al", "2a", 0, 0, 0.2027], ["Br", "2a", 0, 0, 0.962], ["Br", "8c", 0.2231, 0.2231, 0.2548]], "relaxed_in": "r²SCAN+rVV10", "starting_structure": "a calculated one from the Alexandria database"}, "ground_state": {"method": "r²SCAN+rVV10", "program": "our DFT code", "energy_above_hull_meV_per_atom": 42, "magnetic_order": "none"}, "notes_on_the_results": {"notes": ["The basins leave out 6% of the cell, where the density is under 0.001 electrons per bohr³."]}, "run_times": {"this_property": ["Our DFT code, r²SCAN+rVV10 single point with Bader charges (8 atoms, 5×5×5 k-mesh): 28 s on 4 vCPUs (Intel Xeon)."]}}